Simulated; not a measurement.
{"formula": "Ti3Ni4Bi4", "space_group": "I-42m", "property": "refractive index and optical absorption", "method": {"name": "r²SCAN by independent particles, moved to HSE06's gap, without excitons, local fields, phonons or spin–orbit coupling", "program": "dft", "known_error": "In our tests on 54 crystals with direct gaps over 1.2 eV, it missed the refractive index measured below the gap by 3% on average, while Abbe numbers were about a quarter too high, and absorption near the edge was often only half the measured."}, "notes": ["If p, d or f levels of Bi form a band edge, spin–orbit coupling mixes them, which can brighten a weak or forbidden transition, though not one that parity forbids.", "The onsets share the error of HSE06's gap. In our tests on eight compounds of Cr, Fe, Co or Ni without moments, HSE06's gap was always wider than the measured one, by 0.5 to 2.3 eV, about as much as it lay above plain r²SCAN's.", "The remaining notes are on the crystal's structure and ground state.", "Without spin–orbit coupling, the gap in r²SCAN of a compound of Pb, Bi or Po can be far wider than the real one, as it is in PbTe and Bi₂Te₃."], "values": {"refractive_index_at_long_wavelengths": 4.7, "electronic_permittivity": 22.1, "refractive_index_at_589_nm": 4.22, "refractive_index_at_589_nm_by_polarisation": {"across c": 4.17, "along c": 4.42}, "birefringence_at_long_wavelengths": 0.066, "birefringence_at_589_nm": 0.253, "abbe_number": null, "onset_of_direct_absorption_at_1_per_μm_eV": 1.2, "onset_above_band_gap_eV": 0.54, "onset_of_direct_absorption_at_10_per_μm_eV": 1.44, "direct_absorption_at_589_nm_per_μm": 74, "efficiency_of_an_ideal_solar_cell_0.5_μm_thick_by_direct_absorption_percent": 13.9}, "structure": {"cell": {"a": 6.024, "c": 11.875}, "sites": [["Ti", "2a", 0, 0, 0], ["Ti", "4d", 0, 0.5, 0.25], ["Ni", "8i", 0.2308, 0.2308, 0.1303], ["Bi", "4c", 0, 0.5, 0], ["Bi", "4e", 0, 0, 0.2702]], "relaxed_in": "r²SCAN", "starting_structure": "a calculated one from the Open Quantum Materials Database"}, "ground_state": {"method": "r²SCAN", "program": "dft", "energy_above_hull_meV_per_atom": 0, "magnetic_order": "none"}, "notes_on_the_results": {"notes": ["Every transition is moved up by 0.17 eV, which makes the least direct gap 1.15 eV, as in HSE06. The band gap in HSE06 is 0.66 eV, and without phonons nothing is absorbed between the two.", "The transition across r²SCAN's least direct gap, at Γ, is weak: its Kane energy 2|p|²/m is 0.05 eV, as a mean over polarisations (0.07 across c and 0.00 along c). That is summed over the 3 transitions within about 0.03 eV of the lowest. The first transition at that point whose mean Kane energy is 1 eV or more lies 1.52 eV higher.", "The polarisations' onsets lie close together: their spread, from where one reaches 1 per μm to where all do, is 0.04 eV.", "Up to 8 eV, the mean ε₂, smoothed, has peaks of 35 at 1.8 eV and 21 at 3.4 eV.", "Light of 589 nm lies above the direct gap, so the index there is the real part of a complex one, which we haven't tested and which can change fast with the wavelength. The mean index doesn't rise from 656 nm to 486, where it is 5.31 and 3.64, so it has no Abbe number.", "Sunlight (AM1.5G) offers 61.1 mA/cm² above the band gap of 0.66 eV, of which a film 500 nm thick on a mirror, with no reflection at its front, absorbs 40.5 by direct transitions. With only the radiative loss of a perfect absorber with that gap, a film's efficiency would be 13.9%. With so indirect a gap a real film also absorbs with a phonon's help, as silicon does, and could be far more efficient.", "Spin–orbit coupling, which is left out, narrows the band gap by 0.09 eV, but hardly changes the least direct one."]}, "run_times": {"this_property": ["HSE06 single point with band energies (11 atoms, 75 k-points, bands at 6 k-points): 73 s on 16 vCPUs (AMD EPYC).", "r²SCAN single point with independent-particle optics, 2 runs (11 atoms, 147 k-points): 43 s (1 k-point for the optics, 51 empty bands) and 12 min (78 empty bands) on 4 vCPUs (AMD EPYC).", "Together these used 69 vCPU-minutes."]}}